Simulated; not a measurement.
{"kind": "the pinning of a ferroelectric domain wall by a point defect", "material": "HfO₂", "phase": "the polar orthorhombic phase (Pca2₁), with its long axis a, its polar and spacer layers of oxygen stacked along b, and its polar axis c. Its non-polar parent is taken as the cubic fluorite", "condition": "on its own relaxed lattice", "wall": "180° wall on (100), with the tetragonal pattern kept and the polar layers in register", "domains": "B is A under the operation (−a,b,−c) about a cation's site of the cubic fluorite. The tetragonal pattern is the oxygen columns' alternating shift along a.", "route": "As the wall moves, each oxygen stays within its own tetrahedron of cations.", "defect": "Y in place of Hf paired with a vacancy of O, with a charge of +1", "site": "at (0, 0, 0) and (0.25, −0.25, −0.25) of the non-polar parent's cell. The oxygen's site has 3 cation neighbours in A and 3 in B", "method": "Plane-wave PAW DFT at 0 K, with no applied field and no zero-point energy, in our DFT code, whose builds are named with the runs below. The main method is r²SCAN+rVV10, on whose forces the structures were relaxed. The periodic cell has 192 sites and two walls, and is 42 Å long. Its vectors are held at the clean cell's, midway through a step. The defect repeats every 7.1 Å along the wall, one to 51 Å², and every energy is for that area. A uniform background balances its charge, with no correction. Its images make a charged sheet, whose field can attract a wall that is more polarisable than a domain. One wall was put at 6 places, 2.6 Å apart. At each, the defect began on its own site, wherever the switching had carried that, and its diffusion wasn't searched. Deep in a domain the defect lies 12.4 Å or more from either wall. Each time DFT relaxed it, the learned potential PET-MAD then relaxed 11 shaken copies, and DFT tried the lowest other forms that it found, and those from the wall's other places, if any. PET-MAD also relaxed up to 22 starts each time with one nearby oxygen moved by about 1 Å. DFT tried up to three low forms from those, and any like forms from the other places, short of a hop, which lowered none of the structures. Switching carries one part of the defect along, and a wall that leaves it behind wasn't calculated. A wall's stated distance leaves out any slide or lean of under a fifth of a step. At its lowest place, the host's moves and any empty site count from a clean cell whose wall lies only about there, which can shift them by 0.1 Å or more. A climbing elastic band joins each place to the next. It began on the clean wall's path, and on another too where PET-MAD found a lower one from other orders of the moving rows. The values in r²SCAN, PBEsol, LDA and HSE06 are single points on the main method's structures, stretched to each one's own lattice, which tend to agree better than separate relaxations would. Our DFT code's energies are on a shifted 2×2×1 k-mesh, at a cutoff of 540 eV (510 in HSE06). Its search for lower electronic states was on for each of those points, which were closed shells, without spin.", "numerical_checks": "For 55 cases in AlN, GaN and ZnO, a cell of 1.5 or 2 times the area, with longer columns, changed 54 bindings by 0.012 eV on average (7% of their mean size, and 0.15 eV at most, though some under 0.04 eV rose by half or more), and one by 0.22 eV, or 46% (GaN's N vacancy with a charge of +3, which took another form in the wider cell). But the barrier through the defect, less the clean wall's, fell in 46 of the 47 that have one, on average by about 100% of its mean size, and in nine enough to change its sign. For three defects in PbTiO₃, at 2.25 times the area, those two changes were 27% and 87%. For six at HfO₂'s Pbca wall, at twice the area, they were 7% and 104%, and for a charged vacancy the second changed sign. At another of HfO₂'s (010) walls three bindings fell by 8 to 38%, most for a charged vacancy that had held the wall partway through a step. So barriers, and such bindings, hold only for the cell that is named. Other walls of fluorites, and the niobates, hadn't been compared so. In 16 cases VASP's bindings on the same structures differed by 4% on average. Three times as many shaken copies changed none of 15 defects in AlN, HfO₂ and PbTiO₃ by over 1 meV, but shakes can miss a lower form altogether. Only fluorites can have had such starts, and the method says if they did. ", "series": ["The 180° wall on (100), with the tetragonal pattern kept and the polar layers in register, moving so that each oxygen stays within its own tetrahedron of cations, in HfO₂, on its own relaxed lattice, with a defect at (0, 0, 0) and (0.25, −0.25, −0.25) of the non-polar parent's cell, in a supercell of 192 sites, changing the defect", "The 180° wall on (100), with the tetragonal pattern kept and the polar layers in register, moving so that each oxygen stays within its own tetrahedron of cations, with Y in place of a cation paired with a vacancy of O, with a charge of +1, at (0, 0, 0) and (0.25, −0.25, −0.25) of the non-polar parent's cell, in a supercell of 192 sites, changing the crystal"], "lab_check": "No measured wall energy, barrier or binding energy was found for HfO₂ or ZrO₂, so these values are unchecked. Of the first twelve 180° walls calculated in Hf₀.₅Zr₀.₅O₂, the main method's lowest is the one that is locally Pbca, which is the one that has been imaged (PMC8814215). That is a weak test, since earlier calculations agree. A preprint's line scans find more La at two of HfO₂'s walls than in the domains (arXiv:2603.15041), and our mark, set beforehand, was that La paired with a vacancy binds by over 0.05 eV at more than half of the walls. It does so at four of the six that were calculated, one of them by only 0.07 eV, and the other two give no binding, since the vacancy hops. That too is weak, as it tests only a sign, and our rule for telling a hop was settled after those runs.", "doubts": ["A free wall's step shifts one domain by 0.7 Å against the other. The fixed cell hinders that, which favours places midway through a step.", "Some of these results are doubtful; see the notes after them."], "frame": "The wall lies in the xy plane, with the domain A above it and B below, and a step moves it upwards, so that B grows. From the non-polar parent, A's cations are shifted against its anions towards +x, and B's towards −x, and at a 90° wall both towards +z as well. A row is a line of atoms along x.", "meanings": "The binding energy is how far the lowest of the wall's places lies below the defect deep in the domain that it prefers. It's about zero or negative for a defect that repels the wall. It's counted from the named site, and another may be far lower even in a domain. The highest climb is the largest rise from any place to a later one as the wall passes, where steps beyond those calculated are taken to have the clean barrier.", "binding_energy_eV": {"r²SCAN+rVV10": 0.5, "r²SCAN": 0.42, "PBEsol": 0.414, "LDA": 0.474, "HSE06": 0.373}, "energy_deep_in_B_less_that_deep_in_A_eV": {"r²SCAN+rVV10": -0.268, "r²SCAN": -0.246, "PBEsol": -0.223, "LDA": -0.239, "HSE06": -0.206}, "clean_wall's_barrier_eV": {"r²SCAN+rVV10": 0.308, "r²SCAN": 0.321, "PBEsol": 0.321, "LDA": 0.316, "HSE06": 0.337}, "highest_climb_to_pass_the_defect_upwards_and_downwards_eV": {"r²SCAN+rVV10": [0.808, 1.076], "r²SCAN": [0.741, 0.988], "PBEsol": [0.734, 0.957], "LDA": [0.79, 1.029], "HSE06": [0.71, 0.916]}, "agreement": "The methods agree on the sign of the defect's binding energy to the wall, and span 25% of the largest value. The methods agree on the sign of the highest climb to pass the defect, in the harder direction, less the clean wall's barrier, and span 25% of the largest value.", "as_the_wall_passes": {"states": ["defect deep in A", "wall 7.2 Å below the pair's middle", "top of band 1", "wall 4.6 Å below the pair's middle", "top of band 2", "wall 0.5 Å below the pair's middle", "top of band 3", "wall 1.4 Å above the pair's middle", "top of band 4", "wall 5.9 Å above the pair's middle", "defect deep in B"], "energies_eV": {"r²SCAN+rVV10": [0.0, -0.095, 0.145, -0.308, -0.153, -0.768, -0.661, -0.709, -0.087, -0.322, -0.268], "r²SCAN": [0.0, -0.084, 0.188, -0.271, -0.086, -0.666, -0.552, -0.604, -0.023, -0.292, -0.246], "PBEsol": [0.0, -0.086, 0.176, -0.269, -0.091, -0.637, -0.537, -0.59, -0.005, -0.264, -0.223], "LDA": [0.0, -0.099, 0.131, -0.309, -0.156, -0.713, -0.624, -0.686, -0.064, -0.29, -0.239], "HSE06": [0.0, -0.085, 0.19, -0.265, -0.069, -0.578, -0.447, -0.512, 0.032, -0.25, -0.206]}}, "in_r²SCAN+rVV10": {"clean_wall_energy_mJ_per_m2": 276, "single_domain": {"lattice_Å": {"a": 5.231, "b": 5.018, "c": 5.043}, "change_of_polarisation_as_the_wall_passes_by_Berry_phases_µC_per_cm2": 108.0}, "deep_in_A": {"Y in place of Hf": {"distances_to_the_nearest_counter_ions_Å": [2.1, 2.18, 2.25, 2.27, 2.27, 2.28, 2.7, 3.48], "Bader_charge": 2.23}, "a vacancy of O": {"distances_of_the_nearest_counter_ions_from_the_empty_site_Å": [2.16, 2.25, 2.36, 3.24]}, "from_the_first_part_to_the_second_Å": [-1.85, -0.9, 0.66], "furthest_move_of_a_host_atom": "O, by 0.47 Å"}, "deep_in_B": {"Y in place of Hf": {"distances_to_the_nearest_counter_ions_Å": [2.18, 2.2, 2.23, 2.24, 2.26, 2.32, 2.96, 3.37], "Bader_charge": 2.22}, "a vacancy of O": {"distances_of_the_nearest_counter_ions_from_the_empty_site_Å": [2.01, 2.33, 2.33, 3.27]}, "from_the_first_part_to_the_second_Å": [-0.71, -1.68, 0.84], "furthest_move_of_a_host_atom": "O, by 0.38 Å"}, "at_the_lowest_of_the_wall's_places": {"Y in place of Hf": {"distances_to_the_nearest_counter_ions_Å": [2.16, 2.26, 2.26, 2.28, 2.29, 2.32, 2.33, 3.35], "Bader_charge": 2.24}, "a vacancy of O": {"distances_of_the_nearest_counter_ions_from_the_empty_site_Å": [2.09, 2.19, 2.38, 2.94]}, "from_the_first_part_to_the_second_Å": [-1.58, -1.06, 0.88], "furthest_move_of_a_host_atom": "O, by 0.68 Å"}}, "from_the_last_filled_level_to_the_first_empty_one_on_the_k-mesh_deep_in_A_deep_in_B_and_at_the_lowest_place_eV": {"about": "The charged sheet bends the bands across this cell, which can narrow these by 1 eV or more, and in a squat cell its images can widen them. So they're neither the crystal's gap nor a lone defect's level.", "r²SCAN+rVV10": [3.22, 3.11, 3.73], "HSE06": [4.24, 4.12, 4.75], "with_the_walls_and_no_defect": {"r²SCAN+rVV10": 4.85, "HSE06": 6.02}}, "structure_in_r²SCAN+rVV10": {"about": "The atoms within 3.9 Å of the first-named part of the defect at the lowest of the wall's places, in Å from it.", "atoms": ["Y 0.000 0.000 0.000", "O 1.604 -1.164 -0.866", "O -1.359 1.299 -1.246", "O 0.769 -1.057 1.844", "O 1.241 1.306 -1.402", "O -1.343 1.106 1.494", "O 1.248 1.489 1.262", "O -1.077 -1.390 -1.533", "O -3.208 -0.898 -0.349", "Hf 2.505 2.268 -0.131", "Hf -2.546 2.333 0.031", "Hf 2.486 -0.161 -2.444", "Hf 2.483 0.029 2.482", "Hf -2.631 -0.088 -2.377", "Hf -0.115 2.240 -2.773", "Hf -0.100 2.368 2.793", "Hf 2.497 -2.685 0.031", "Hf -2.538 -2.750 -0.131", "O 3.473 -1.147 0.924", "Hf -2.693 0.079 2.654", "Hf -0.026 -2.622 2.833"]}, "notes_on_the_results": {"doubts": ["At 2 of its places the flat wall was no minimum, and all or part of it moved with no barrier.", "The clean barrier in this cell is 12% below that of the same wall in its narrowest cell, for equal areas.", "At its lowest place the wall is partway through a step. Holding it there costs more for a larger area, so the binding depends on the defects' spacing."]}, "run_times": ["r²SCAN+rVV10 relaxation of the unit cell in our DFT code, with starts or steps proposed by the learned potential PET-MAD, and its Berry phases (12 atoms): 73 s on 8 vCPUs (AMD EPYC).", "r²SCAN+rVV10 relaxations and elastic bands of a clean wall in our DFT code, with starts or steps proposed by the learned potential PET-MAD (96 atoms): 3,454 s on 8 vCPUs (AMD EPYC).", "r²SCAN+rVV10 single points in our DFT code, with a search for lower electronic states (96 atoms): 697 s on 8 vCPUs (AMD EPYC).", "r²SCAN+rVV10 relaxations and elastic bands of the clean wall in the defect's cell, in our DFT code, with starts or steps proposed by the learned potential PET-MAD (192 atoms): 2,606 s on 32 vCPUs (AMD EPYC).", "r²SCAN+rVV10 relaxations of the defect with the wall at one place, in our DFT code, with starts or steps proposed by the learned potential PET-MAD, 8 runs (191 atoms): 396 to 1,032 s each on 16 vCPUs (AMD EPYC, Intel Xeon).", "r²SCAN+rVV10 relaxations in our DFT code, where the defect's forms at the wall's places differed, from each other's (191 atoms): 2,241 s on 16 vCPUs (AMD EPYC).", "a search by the learned potential PET-MAD for forms of the defect with one anion moved far, and r²SCAN+rVV10 relaxations in our DFT code of any low ones, 8 runs (191 atoms): 208 to 810 s each on 16 vCPUs (AMD EPYC, Intel Xeon).", "r²SCAN+rVV10 elastic bands of one step of the wall, in our DFT code, with starts or steps proposed by the learned potential PET-MAD, 4 runs (191 atoms): 2,411 to 3,678 s each on 16 vCPUs (Intel Xeon).", "r²SCAN+rVV10 single points in our DFT code, with a search for lower electronic states, 2 runs (191 to 192 atoms): 1,169 to 4,159 s each on 16 vCPUs (AMD EPYC, Intel Xeon).", "r²SCAN relaxation of the unit cell in our DFT code, with starts or steps proposed by the learned potential PET-MAD, and its Berry phases (12 atoms): 61 s on 8 vCPUs (AMD EPYC).", "r²SCAN single points in our DFT code, with a search for lower electronic states, 2 runs (191 to 192 atoms): 1,146 to 3,783 s each on 16 vCPUs (AMD EPYC, Intel Xeon).", "PBEsol relaxation of the unit cell in our DFT code, with starts or steps proposed by the learned potential PET-MAD, and its Berry phases (12 atoms): 63 s on 8 vCPUs (AMD EPYC).", "PBEsol single points in our DFT code, with a search for lower electronic states, 2 runs (191 to 192 atoms): 296 to 566 s each on 16 vCPUs (AMD EPYC).", "LDA relaxation of the unit cell in our DFT code, with starts or steps proposed by the learned potential PET-MAD, and its Berry phases (12 atoms): 55 s on 8 vCPUs (AMD EPYC).", "LDA single points in our DFT code, with a search for lower electronic states, 2 runs (191 to 192 atoms): 282 to 1,868 s each on 16 vCPUs (AMD EPYC, Intel Xeon).", "HSE06 relaxation of the unit cell in our DFT code, with starts or steps proposed by the learned potential PET-MAD (12 atoms): 63 s on 8 vCPUs (AMD EPYC).", "HSE06 single points in our DFT code, with a search for lower electronic states (192 atoms): 195 s on one H100.", "HSE06 single points in our DFT code, with a search for lower electronic states (191 atoms): 15,990 s on 32 vCPUs (AMD EPYC 9755)."]}